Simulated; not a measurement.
{"formula": "YPtGe2", "space_group": "Immm", "property": "Seebeck coefficient against doping and temperature", "of": {"carriers": "electrons"}, "method": {"name": "Boltzmann equation at a constant relaxation time, on HSE06's bands with spin–orbit coupling, as our own script fitted them to its levels and r²SCAN's", "program": "The DFT code and BoltzTraP2 26.3.1", "known_error": "In our tests on five undoped semimetals at 300 K, it had the wrong sign in two, and missed the measured coefficients by 8 to 79 μV/K, while it gave another, Fe₂VAl, a false gap of about 1 eV. In later tests with the DFT code on ScAs and WSi₂, whose bands overlap by over 1 eV, it had the right signs, and missed their small coefficients by up to 7 μV/K. Our only test on a doped crystal whose bands overlap by over 0.1 eV in r²SCAN was Cu₃SbSe₄, which is really a semiconductor, and there it missed measured coefficients by up to 370 μV/K. Our checks add no k-points between the lines that a note describes, so a value can occasionally be off by several times what they show, above all where many bands cross near an edge, as in a supercell."}, "notes": ["Each mass is that of one parabolic band with as many electrons and the same conductivity or Seebeck coefficient. Those are of the electrons alone, and count the undoped crystal's own among them.", "The values without an axis are for grains of all orientations side by side.", "While one sign of carrier conducts, the coefficient depends on how the relaxation time changes with energy, and not on its length. The second set of values has scattering in proportion to the density of states, which in doped crystals missed measurements by more, nearly always falling short, and sometimes had the wrong sign. Among undoped semimetals it had the measured sign in CoSi, NbP, NbAs, TaAs and ScAs, but on r²SCAN's bands not in Fe₂VAl.", "Doping only moves the Fermi level in the static crystal's bands, which is crude at 10²¹ per cm³. Phonon drag and polarons are left out, and whether the crystal can be so doped or so heated isn't calculated."], "caution": "Some of these results are doubtful; see the notes after them.", "values": {"net_doping_per_cm3": [1e+18, 1e+19, 1e+20, 1e+21], "seebeck_coefficient_microvolt_per_K": {"300 K": [3, 3, 3, 3], "600 K": [7, 7, 7, 6], "900 K": [11, 11, 11, 9]}, "seebeck_coefficient_with_scattering_by_density_of_states_microvolt_per_K": {"300 K": [-2, -2, -3, 6], "600 K": [7, 7, 7, 16], "900 K": [16, 16, 16, 20]}, "seebeck_coefficient_by_axis_microvolt_per_K": {"a": {"300 K": [7, 7, 7, 4], "600 K": [14, 14, 13, 9], "900 K": [18, 18, 18, 15]}, "b": {"300 K": [7, 7, 8, 10], "600 K": [11, 11, 12, 9], "900 K": [12, 12, 12, 8]}, "c": {"300 K": [-5, -5, -5, -2], "600 K": [-5, -5, -5, -1], "900 K": [-1, -1, -1, 1]}}, "conductivity_over_relaxation_time_1e18_per_ohm_m_s": {"300 K": [240, 240, 240, 230], "600 K": [240, 240, 240, 230], "900 K": [240, 240, 240, 230]}, "conductivity_over_relaxation_time_by_axis_1e18_per_ohm_m_s": {"a": {"300 K": [360, 360, 360, 340], "600 K": [370, 370, 370, 340], "900 K": [380, 380, 370, 350]}, "b": {"300 K": [110, 110, 110, 96], "600 K": [110, 110, 110, 100], "900 K": [110, 110, 110, 100]}, "c": {"300 K": [230, 230, 230, 240], "600 K": [230, 230, 230, 240], "900 K": [230, 230, 230, 230]}}, "undoped_seebeck_coefficient_microvolt_per_K": {"300 K": 3, "600 K": 7, "900 K": 11}, "undoped_seebeck_coefficient_with_scattering_by_density_of_states_microvolt_per_K": {"300 K": -2, "600 K": 7, "900 K": 16}, "undoped_seebeck_coefficient_by_axis_microvolt_per_K": {"a": {"300 K": 7, "600 K": 14, "900 K": 18}, "b": {"300 K": 7, "600 K": 11, "900 K": 12}, "c": {"300 K": -5, "600 K": -5, "900 K": -1}}, "undoped_conductivity_over_relaxation_time_1e18_per_ohm_m_s": {"300 K": 240, "600 K": 240, "900 K": 240}, "undoped_conductivity_over_relaxation_time_by_axis_1e18_per_ohm_m_s": {"a": {"300 K": 360, "600 K": 370, "900 K": 380}, "b": {"300 K": 110, "600 K": 110, "900 K": 110}, "c": {"300 K": 230, "600 K": 230, "900 K": 230}}, "undoped_carriers_of_each_sign_per_cm3": {"300 K": 3.1e+21, "600 K": 3.2e+21, "900 K": 3.3e+21}, "fermi_level_above_the_conduction_band_bottom_eV": {"300 K": [1.14, 1.14, 1.15, 1.23], "600 K": [1.14, 1.14, 1.15, 1.22], "900 K": [1.14, 1.14, 1.15, 1.22]}, "conductivity_mass_in_electron_masses": {"300 K": [0.93, 0.93, 0.94, 0.95], "600 K": [0.93, 0.93, 0.94, 0.98], "900 K": [0.94, 0.94, 0.95, 1.0]}, "seebeck_mass_in_electron_masses": {"300 K": [0.33, 0.33, 0.35, null], "600 K": [0.31, 0.32, 0.33, 0.44], "900 K": [0.34, 0.34, 0.35, 0.46]}, "overlap_of_these_bands_eV": 1.86}, "structure": {"cell": {"a": 4.323, "b": 8.699, "c": 16.436}, "sites": [["Y", "4g", 0, 0.2381, 0], ["Y", "4i", 0, 0, 0.2008], ["Pt", "8l", 0, 0.2474, 0.3518], ["Ge", "4i", 0, 0, 0.4275], ["Ge", "4j", 0.5, 0, 0.0739], ["Ge", "8l", 0, 0.3496, 0.2014]], "relaxed_in": "r²SCAN", "starting_structure": "a calculated one from the Materials Project"}, "ground_state": {"method": "r²SCAN", "program": "dft", "energy_above_hull_meV_per_atom": 0, "magnetic_order": "none"}, "notes_on_the_results": {"notes": ["The bands are r²SCAN's, corrected by a fit to HSE06's own levels at 48 k-points. Near the edges the fit misses a point that is left out of it by about 13 meV, on average.", "The bands have an overlap of 1.86 eV, against an overlap of 1.61 eV in r²SCAN with spin–orbit coupling. A narrow gap or an overlap can change much with the method, and these results with it. HSE06 was made self-consistent on a thin k-mesh, which can widen a narrow gap by about 0.05 eV.", "Within 0.3 eV of their bottom, the conduction bands have minima at the zone-boundary point k = (0.5, 0.5, 0) (2 valleys). Here k is in the reciprocal axes of the conventional cell. Valleys with a barrier of under 15 meV between them count as one. Where two bands cross, the interpolation can make the crossing look like a valley.", "The sums count the calculated bands' states within 1.2 eV of the band edges, with BoltzTraP2's limit on the Fermi function's argument (fd._FD_XMAX) set to 60. For the second set, our script finds the mean squared velocity at each energy in bins of 0.005 meV, on up to eight randomly shifted k-meshes.", "BoltzTraP2 interpolated the bands from 2,369 k-points that symmetry leaves distinct, and misses further points in and around the overlap by about 3 meV. The crystal's lattice planes lie up to 8.2 Å apart, so each k-point near a band edge was put on a line of 12 across the zone, at right angles to those planes. As a check, the sums were repeated with lines of half as many, and with a Fourier series that is smoother from one line to the next, and on a coarser mesh of the interpolated bands, each time with other random shifts. That changes the given tables of Seebeck coefficients and conductivities by 5% or less, with a coefficient's size taken as at least 86 μV/K and at most 500. Any that it changes by over 5%, or doesn't give, is null, as is an axis's coefficient wherever its conductivity is. So is any mass or power factor that rests on one, or itself changes by over 10%, or whose best doping isn't settled.", "If the real crystal has a gap, even HSE06 may leave it too narrow or closed, since the structure was relaxed without one, which can move the bonds that set it.", "The undoped crystal's own electrons and holes change the coefficient by 10 μV/K or more up to 10²¹ per cm³ at 300 K, up to 10²¹ at 600 K and up to 10²¹ at 900 K, and the second set's often at heavier doping and lower temperature too. Those values, of which some even have their sign reversed, hang on the overlap, and on giving electrons and holes the same relaxation time.", "The undoped values hang on the overlap, and the coefficient above all on the assumption that electrons and holes have the same relaxation time. At 300 K the two sets disagree even in its sign, so the bands alone don't settle it.", "No doping that was calculated gives the coefficient the carriers' own sign, so they have no power factor."]}, "run_times": {"this_property": ["r²SCAN+SOC single point with band energies, 17 runs (16 atoms, 192 k-points): from 33 s (bands at 4 k-points) to 94 s (bands at 64 k-points) on 16 vCPUs, summing to 19 min.", "Gaussian-process model of a hybrid's correction to the bands, 4 runs: 2 s each on 4 vCPUs (AMD EPYC), summing to 8 s.", "HSE06+SOC single point with band energies, 7 runs (16 atoms, 15 k-points, bands at 6 k-points, light settings): 76 s to 1.8 min each on 32 vCPUs (AMD EPYC), summing to 9.9 min.", "r²SCAN+SOC single point with band energies, 25 runs (16 atoms, 192 k-points): from 90 s to 5.1 min (both of those: bands at 67 k-points) on 16 vCPUs (Intel Xeon), summing to 68 min.", "BoltzTraP2, band interpolation and Boltzmann transport, 4 runs (16 atoms): from 32 s to 83 s (both of those: 20 bands, 2,369 irreducible k-points) on 4 vCPUs (Intel Xeon), summing to 3.6 min.", "BoltzTraP2, band interpolation and search for valleys (16 atoms, 20 bands, 701 irreducible k-points): 9 s on 4 vCPUs (Intel Xeon).", "Together these used 29 vCPU-hours."]}}